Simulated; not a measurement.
{"film": "amorphous In–Ga–Zn oxide (In:Ga:Zn = 1:3:6)", "defect": "an oxygen vacancy", "series": "Oxygen vacancies in amorphous In–Ga–Zn oxide (In:Ga:Zn = 1:3:6), from site to site", "method": "Plane-wave PAW DFT in our DFT code, at the one k-point (¼, ¼, ¼) and at the film's own fixed lattice. r²SCAN found the structures, with the middle of a smooth cutoff at 330 eV in the searches and then at 540 eV. HSE06, DD-PBE0 and HISS are single points at those structures, at 510 eV. DD-PBE0 has 1/ε∞ = 0.288 of exact exchange, by the film's calculated ε∞, and HISS is a double range-separated hybrid. An even number of electrons was relaxed without spin, and then tested for a lower magnetic state in r²SCAN, but in the hybrids only at saddles with a narrow gap. \"HSE06, relaxed\" is no single point, but has each structure converged again in HSE06. At each charge DFT relaxed starting structures about the site, and for a full shell that stayed there a learned potential proposed more. The lowest form at the site was taken, which needn't be the lowest in the cell. Where hops were searched, it then settled, step by step, into any lower minimum that it reaches with its electrons kept, either over less than 0.2 eV or, if that minimum is no hop away, by a way no higher than its lowest hop. Values are for the settled form unless they say otherwise. A vacancy lies at that O site of the perfect film which is left over when all O are matched to those by the least movement, so it can move while trapped electrons stay on some of the same metals. An ionised one often settles at another site, and its main level then includes that move. Annealing, which wasn't done, would let an ionised one find lower sites and the glass close up further about it, and so raise its levels. A formation energy has the Fermi level at the conduction edge, counts O from ½O₂ and H from ½H₂ at rest, and has Kumagai and Oba's correction for a charge's images. A level (q/q′) is the Fermi level at which those charges tie. Levels are counted from the same method's conduction edge in the perfect cell, with its atoms at rest, so a negative one is in the gap and a positive one in the band. That edge is at Γ, from a 2×2×2 mesh. Electrons that spread over more than a quarter of the atoms are the band's, and give no value. Atoms' shares and charges, lengths and harmonic wavenumbers are r²SCAN's. A free energy adds the ideal gas and three modes for each atom that comes or goes, and no other change in the film's vibrations or edges. To see whether the glass itself had relaxed, each full shell's form was undone, with any missing O put back in the best of up to 25 holes. A form one hop away wasn't, and may include such a gain. It's the end of one of the lowest few hops, and others may end lower. In, Ga and Zn count as bonded to O within 2.65, 2.35 and 2.5 Å, and to H within 2.45, 2.2 and 2.25. A bond to O is broken or made if it passes that by 0.15 Å on both sides. Coordinates are in Å from the O, the vacant site, the H or the middle of two H.", "film's_making": "The film is modelled by 8 cubic, periodic and stoichiometric cells of 154 atoms, with no surface and no hydrogen of their own. A learned potential cooled each from a melt, at 10 K/ps from 1,900 to 700 K, at no pressure. r²SCAN relaxed the cells to zero pressure, though a cube keeps a shear stress of about 1 GPa, and aged them: it put a vacancy (neutral, and +2) or a proton at each O, or a hydride beside each metal atom, relaxed, undid that and relaxed again, and kept any form that was over 0.04 eV lower with no O–O or metal–metal bond. A wider search can still find lower ones. A sputtered or ALD film isn't made so, and its structure may differ.", "known_errors": "At 34 sites r²SCAN's search was repeated with twice the effort and another seed. Of their 60 forms, 49 kept their energy within 0.05 eV. Seven came out lower, by up to 0.4 eV (about 30% of r²SCAN's gap), and four higher, by up to 0.75. Forms in five compositions were relaxed again in cells eight times as large, in r²SCAN at the lower cutoff and with no new search. Some bare vacancies then gave their electrons to the band, and fell by 0.4 to 1.5 eV (30% of r²SCAN's gap or more), so the small cell can hold forms that a film wouldn't. They were all three neutral ones whose filled level lay within 0.3 eV of the conduction edge, three of 13 from there to 0.7, and seven of nine at +1 within 0.6, but none of 13 deeper forms. With electrons kept at the defect, 39 levels moved by 0.05 eV (root mean square; 4% of that gap), and 81 formation energies by 0.06, but 20 others, in which more than five atoms move over 0.5 Å, by 0.18 (15%). At the same structures, 16 r²SCAN levels differed in VASP by 0.04 eV, and 40 formation energies by 0.07 (root mean squares; 3 and 5% of the gap). From each method's conduction edge, 29 levels lay on average 0.57 eV higher in r²SCAN than in the RPA with G₀W₀'s edge, and 0.40 higher in HSE06 (19 and 14% of G₀W₀'s gap). DD-PBE0's and HISS's differed from the RPA's by 2 and 5% of it (root mean squares), though their gaps are 17% wider. Where the ionised vacancy barely stays at its site, how far it settles depends on the search. ", "lab_check": "We found no measured thermodynamic level or formation energy of this defect in an amorphous film, so those and their trends with composition are unchecked. In crystalline ZnO, each method makes the vacancy deep, with no stable +1 charge, as is observed. Its filled level's depth there was 32% (1.0 eV) less than its absorption peak's energy in HSE06, which misses our bar of 0.8 eV, and 9 to 11% less in DD-PBE0 and HISS. With no bar set, 53 neutral vacancies' filled levels in amorphous InGaZnO₄ were compared with the mean optical depths of states in two sorts of transistor, which were put down to vacancies only by comparison with DFT. On average HSE06's were 17 and 31% too shallow, DD-PBE0's 36 and 13% too deep, and HISS's within 15%. HSE06's gap of amorphous InGaZnO₄ is 21% under measured ones, and DD-PBE0's and HISS's are 8 to 9% over.", "cell": {"atoms": "In7 Ga21 Zn42 O84", "side_Å": 12.53, "film's_density_g/cm³": 5.44}, "site": "cell 3, site 112 (GaZn3), an O that was chosen at random, apart from its cell's others", "that_O_in_the_perfect_film": {"its_metals_(and_how_many_O_each_has)": "Ga at 1.93 Å (4 O), Zn at 1.96 Å (4 O), Zn at 1.99 Å (4 O), Zn at 2.05 Å (4 O)", "Bader_charge_e": -1.31, "electron's_potential_energy_over_the_mean_at_O_eV": -0.09, "atoms_within_3.5_Å_xyz": "O 0.00 0.00 0.00; Ga -1.07 -0.75 -1.42; Zn 0.28 -1.45 1.28; Zn 1.19 0.93 -1.29; Zn -0.48 1.57 1.23; O -0.72 0.84 -2.40; O -1.61 -1.75 1.70; O -2.84 -0.78 -0.91; O -0.49 -2.48 -1.77; Zn -2.89 -0.25 1.23; O 2.68 -0.23 -1.68; O -1.27 2.94 0.14; O 1.06 2.10 2.19; O -1.84 0.97 2.45; O 1.61 -2.67 0.79; O 0.75 -0.87 3.15; Zn -1.84 2.29 -1.63"}, "cell's_gap_eV": {"r²SCAN": 1.51, "HSE06": 2.72, "DD-PBE0": 3.8, "HISS": 3.64, "HSE06, relaxed": 2.77}, "calculated_static_permittivity_in_the_correction": 11.7, "charges": [{"charge": "+2", "starting_structures": "29, of which 2 went to another place or bonding", "film's_change": {"furthest_move": "In by 1.29 Å", "move_over_0.5_Å": "1 In, 8 O, 8 Zn and 1 Ga", "bonds_broken": "1 In–O and 7 Zn–O", "bonds_made": "1 In–O, 1 Ga–O and 5 Zn–O"}, "atoms_within_3.5_Å_xyz": "O -0.61 0.51 -1.18; Ga -1.34 -1.18 -1.06; Zn 0.15 -1.74 1.60; O -1.58 -1.57 0.86; Zn 1.16 0.83 -1.93; Zn -0.53 1.91 1.71; Zn -2.02 1.86 -1.00; O 1.52 -2.52 0.60; O 2.66 -0.33 -1.64; O 0.97 -0.84 3.00; O 1.26 2.10 2.16; O -0.59 -2.69 -1.79; Zn -2.80 -0.20 1.73; O -1.30 3.00 0.39; Zn 2.23 0.58 2.53; O -1.61 0.87 2.89; O -3.06 -0.85 -1.47", "formation_energy_eV": {"r²SCAN": 3.32, "HSE06": 3.67, "DD-PBE0": 4.67, "HISS": 4.83, "HSE06, relaxed": 3.72}, "of_which_the_images'_correction_in_r²SCAN_eV": 0.47}, {"charge": "+1", "starting_structures": "3, of which 2 gave electrons to the conduction band", "trapped_electrons": {"of_the_highest_filled_level": "Zn with 3 O has 18% (and gains 0.27 e), Zn with 3 O has 15% (and gains 0.24 e), Zn with 3 O has 14% (and gains 0.17 e)", "closest_of_those_metals": "Zn–Zn at 2.86 Å, against 3.12 in the perfect film"}, "film's_change": {"furthest_move": "Ga by 0.93 Å", "move_over_0.5_Å": "1 Ga, 1 O and 1 Zn", "bonds_broken": "1 Zn–O", "bonds_made": "1 Ga–O and 1 Zn–O"}, "trapped_electrons'_Kohn–Sham_level_eV": {"r²SCAN": -0.62, "HSE06": -1.21, "DD-PBE0": -2.16, "HISS": -1.74, "HSE06, relaxed": -1.11}, "formation_energy_eV": {"r²SCAN": 4.53, "HSE06": 4.71, "DD-PBE0": 5.28, "HISS": 5.64, "HSE06, relaxed": 4.69}, "of_which_the_images'_correction_in_r²SCAN_eV": 0.14}, {"charge": "0", "starting_structures": "39, of which 9 gave electrons to the conduction band", "trapped_electrons": {"of_the_highest_filled_level": "Zn with 3 O has 15% (and gains 0.44 e), Zn with 3 O has 15% (and gains 0.43 e), Zn with 3 O has 12% (and gains 0.34 e)", "closest_of_those_metals": "Zn–Zn at 2.54 Å, against 3.12 in the perfect film"}, "film's_change": {"furthest_move": "O by 0.68 Å", "move_over_0.5_Å": "1 O, 1 Zn and 1 Ga", "bonds_broken": "1 Zn–O", "bonds_made": "1 Zn–O"}, "atoms_within_3.5_Å_xyz": "Zn 0.38 -0.90 1.05; Zn 1.04 0.81 -0.88; Zn -0.19 1.56 1.26; Ga -1.28 -0.93 -1.91; O -0.67 0.76 -2.27; O -1.52 -1.60 1.44; Zn -2.74 -0.11 0.98; O 1.52 -2.40 0.67; O 2.58 -0.19 -1.67; O -1.77 1.01 2.32; O -1.16 2.89 0.19; O -2.87 -0.76 -1.06; O -0.51 -2.55 -1.94; O 0.69 -0.87 3.09; Zn -1.83 2.27 -1.54; O 1.18 2.70 -1.71", "trapped_electrons'_Kohn–Sham_level_eV": {"r²SCAN": -0.91, "HSE06": -1.61, "DD-PBE0": -2.57, "HISS": -2.18, "HSE06, relaxed": -1.59}, "formation_energy_eV": {"r²SCAN": 3.96, "HSE06": 3.89, "DD-PBE0": 4.02, "HISS": 4.46, "HSE06, relaxed": 3.87}, "a_lower_form_one_hop_away": {"hop": "the vacancy moves", "barrier_in_r²SCAN_eV": 1.34, "formation_energy_eV": {"r²SCAN": 3.45, "HSE06": 3.35, "DD-PBE0": 3.45, "HISS": 3.82, "HSE06, relaxed": 3.34}}}], "level_(+2/0)_from_the_conduction_edge_eV": {"r²SCAN": 0.32, "HSE06": 0.11, "DD-PBE0": -0.33, "HISS": -0.19, "HSE06, relaxed": 0.07}, "that_level_with_the_lower_forms_one_hop_away_eV": {"r²SCAN": 0.06, "HSE06": -0.16, "DD-PBE0": -0.61, "HISS": -0.51, "HSE06, relaxed": -0.19}, "stable_charge_at_the_conduction_edge,_before_any_hop": {"r²SCAN": "+2", "HSE06": "+2", "DD-PBE0": "0", "HISS": "0", "HSE06, relaxed": "+2"}, "those_methods_agree_on_it": false, "levels_with_every_charge_at_the_chosen_site_eV": {"(+2/+1)": {"r²SCAN": 1.2, "HSE06": 1.03, "DD-PBE0": 0.61, "HISS": 0.81, "HSE06, relaxed": 0.96}, "(+1/0)": {"r²SCAN": -0.57, "HSE06": -0.82, "DD-PBE0": -1.26, "HISS": -1.18, "HSE06, relaxed": -0.82}}, "correlation_energy_U_there,_the_second_electron's_level_less_the_first's_eV": {"r²SCAN": -1.77, "HSE06": -1.85, "DD-PBE0": -1.87, "HISS": -1.99, "HSE06, relaxed": -1.78}, "repeats": [{"method": "Exact exchange with RPA correlation in our DFT code, on r²SCAN's orbitals, with a screening cutoff of 200 eV and at the same k-point and structures. The program warns of so coarse a mesh, but in one InGaZnO₄ cell a 2×2×2 one moved a level and two barriers by under 0.01 eV (about 1% of a barrier). The gap and the edge are G₀W₀'s, on r²SCAN, with a 2×2×2 mesh and a screening cutoff of 100 eV, and the images' correction is r²SCAN's.", "cell's_gap_eV": 3.3, "level_(+2/0)_from_the_conduction_edge_eV": -0.21}], "notes": ["At charge +2, the film doesn't go back once the defect is undone, but in r²SCAN stays 0.44 eV over where it began.", "In HSE06 and relaxed HSE06, the other charge is the stable one after that hop."], "note_on_the_runs": "A run of rough relaxations has up to four, with the time of all and the steps of the longest.", "run_times": ["rough r²SCAN relaxations of a search, in our DFT code, 43 runs (153 to 154 atoms): 47 to 707 s each on 8 vCPUs (AMD EPYC).", "relaxations with a learned potential, and not DFT, 2 runs (153 atoms): 6 s each on one shared H100.", "r²SCAN relaxation and single point, in our DFT code, 4 runs (153 to 154 atoms): 176 to 373 s each on 8 vCPUs (AMD EPYC).", "single points in HSE06, DD-PBE0, HISS, with the search for lower states, in our DFT code, 4 runs (153 to 154 atoms): 34 to 103 s each on one H200.", "HSE06 relaxation and single point, in our DFT code, 4 runs (153 to 154 atoms): 18 to 45 s each on one H200.", "the molecule O₂ in each method, in our DFT code (2 atoms): 270 s on 8 vCPUs (AMD EPYC).", "r²SCAN force constants by finite differences, in our DFT code (154 atoms): 240 s on 8 vCPUs (AMD EPYC).", "single point with r²SCAN, then GW, in our DFT code (154 atoms): 35 s on one H200.", "single point with r²SCAN, then the RPA, in our DFT code (153 atoms): 70 s on one H200.", "single point with r²SCAN, then the RPA, in our DFT code (153 atoms): 76 s on one H100.", "r²SCAN relaxation and single point, in our DFT code (154 atoms): 11 s on one H200.", "single points in r²SCAN, HSE06, DD-PBE0, HISS, with the search for lower states, in our DFT code (154 atoms): 92 s on one H200.", "single points in HSE06, with the search for lower states, in our DFT code (154 atoms): 34 s on one H200."]}